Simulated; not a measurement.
{"material": "amorphous Ge₀.₇Hf₀.₃O₁.₇₁N₀.₁₉ on InP", "family": "amorphous insulators on silicon, germanium and other cubic channels", "design": {"channel": "InP", "host": "Ge", "guest": "Hf", "share": 0.3, "nitrogen": 0.1}, "what": "one cell of amorphous Ge₀.₇Hf₀.₃O₁.₇₁N₀.₁₉", "formula": "Hf12Ge28N8O68", "method": "Quenched from the melt with the learned potential PET-MAD, which also gave the vibrations, and relaxed with its cell in r²SCAN (our DFT code). The gap with vibrations is from one snapshot, so its difference from the gap at rest is noisy. A gap is at Γ. It passes over one filled level for every 20 anions, and up to as many empty ones that are spread over fewer than ten atoms. The optical permittivity is from r²SCAN in VASP.", "check_against_measurements": {"summary": "This method failed its check, against internal photoemission from one group on 12 channels and photoemission from seven groups on silicon. Between channels, a change in the insulator's conduction edge over the channel's valence edge was 0.68 eV off (root mean square), where 0.5 was allowed and predicting no change gives 0.70. A change of insulator was 0.69 eV off for electrons, against 0.64, and 0.87 for holes, against 0.92. Without silica, both were about twice as far off as predicting no change. Against internal photoemission, the conduction edges of insulators other than silica lay 0.5 eV too low on silicon, on average, and 0.5 eV too high on germanium. Barriers for holes were 0.7 eV too high on average, and Al₂O₃'s and HfO₂'s on silicon 0.9 to 2.3 eV too high. Nine of the alloy channels weren't compared, SiGe among them. The channel's gap, which the barrier for electrons subtracts, is unchecked, as are the density, the permittivity and the bonds.", "properties": {}}, "caveats": ["By our own rule, a cell is partly crystallised if its cations' strongest Bragg peak is over half a perfect crystal's. Glassy ones have 0.15 to 0.4 of it, and some lie between.", "The hybrid's gaps of these glasses can miss those of real films by about 2 eV either way. Silica's is 9.9 eV against a measured 8.9 (Afanas'ev and Stesmans, 2000)."], "quench_ps": 14.4, "partly_crystallised": false, "density_g_cm3": 5.397, "optical_permittivity_zz": 3.466, "gap_ev": {"r2scan": 3.118, "hse06": 4.194, "dielectric_dependent_pbe0": 5.305, "dielectric_dependent_pbe0_with_vibrations": 5.098}, "cations": {"Ge": {"anions_around": 4.143, "median_bond_angstrom": 1.774}, "Hf": {"anions_around": 6.083, "median_bond_angstrom": 2.105}}, "largest_force_left_ev_angstrom": 0.371, "structure_from_learned_potential": {"lattice_angstrom": [[11.822, 0.0, 0.0], [0.0, 11.822, 0.0], [0.0, 0.0, 11.822]], "sites_fractional": [["N", 0.8659, 0.9836, 0.9399], ["O", 0.0799, 0.4945, 0.2172], ["N", 0.2517, 0.0055, 0.8053], ["O", 0.9326, 0.7649, 0.9346], ["O", 0.0751, 0.277, 0.1543], ["O", 0.9967, 0.1251, 0.3049], ["O", 0.53, 0.3255, 0.9475], ["Hf", 0.1004, 0.65, 0.2985], ["O", 0.2004, 0.4604, 0.0133], ["O", 0.1388, 0.3721, 0.8076], ["O", 0.4406, 0.7297, 0.7127], ["N", 0.5146, 0.6671, 0.3177], ["O", 0.4365, 0.5565, 0.5349], ["O", 0.2952, 0.8694, 0.6267], ["Ge", 0.9317, 0.1194, 0.9138], ["O", 0.2448, 0.7276, 0.3091], ["Hf", 0.3681, 0.8652, 0.7934], ["Ge", 0.9573, 0.8862, 0.0205], ["O", 0.9849, 0.7675, 0.3653], ["O", 0.0515, 0.959, 0.5167], ["O", 0.6073, 0.5701, 0.7044], ["Hf", 0.1765, 0.9956, 0.6463], ["Hf", 0.0132, 0.4675, 0.5302], ["Ge", 0.5935, 0.7102, 0.9597], ["Hf", 0.7164, 0.0281, 0.4735], ["O", 0.6176, 0.2856, 0.2069], ["Ge", 0.343, 0.7715, 0.0263], ["O", 0.8244, 0.6267, 0.6453], ["O", 0.3181, 0.2996, 0.13], ["Ge", 0.5324, 0.8258, 0.3311], ["Ge", 0.7534, 0.4694, 0.4126], ["Ge", 0.1477, 0.5183, 0.7869], ["O", 0.497, 0.9419, 0.6879], ["O", 0.2162, 0.324, 0.3457], ["O", 0.9803, 0.4402, 0.008], ["O", 0.0243, 0.9842, 0.7238], ["Ge", 0.945, 0.9022, 0.6278], ["O", 0.6853, 0.5942, 0.4714], ["N", 0.7307, 0.4083, 0.035], ["O", 0.1183, 0.5468, 0.4355], ["Hf", 0.074, 0.2375, 0.7377], ["O", 0.1656, 0.1072, 0.0963], ["Ge", 0.339, 0.3441, 0.2664], ["N", 0.8258, 0.5586, 0.849], ["O", 0.8889, 0.5467, 0.4441], ["Ge", 0.5383, 0.5661, 0.4344], ["O", 0.7488, 0.3839, 0.6841], ["O", 0.0942, 0.6737, 0.1223], ["O", 0.5233, 0.4769, 0.139], ["Hf", 0.2006, 0.2918, 0.0099], ["Ge", 0.4387, 0.8129, 0.5759], ["Ge", 0.0848, 0.5479, 0.0435], ["Ge", 0.7414, 0.5262, 0.7256], ["O", 0.5945, 0.4172, 0.4078], ["O", 0.7035, 0.7751, 0.8908], ["O", 0.1681, 0.9504, 0.3167], ["O", 0.8184, 0.83, 0.1176], ["Hf", 0.4403, 0.5501, 0.7032], ["O", 0.8631, 0.1385, 0.4845], ["O", 0.6559, 0.0017, 0.8457], ["Ge", 0.7496, 0.8822, 0.2435], ["Ge", 0.0948, 0.3608, 0.2739], ["O", 0.5495, 0.5711, 0.9194], ["O", 0.758, 0.4839, 0.2646], ["O", 0.0411, 0.5455, 0.6809], ["O", 0.4047, 0.8996, 0.3355], ["Ge", 0.2771, 0.8657, 0.2675], ["Ge", 0.0206, 0.1265, 0.1518], ["O", 0.6386, 0.6737, 0.0985], ["O", 0.767, 0.7356, 0.2996], ["O", 0.2749, 0.7664, 0.898], ["O", 0.8945, 0.1903, 0.7825], ["O", 0.9908, 0.9649, 0.1582], ["Hf", 0.8114, 0.2409, 0.6333], ["O", 0.3656, 0.6488, 0.1028], ["Ge", 0.4442, 0.5822, 0.2062], ["O", 0.835, 0.8905, 0.5201], ["Hf", 0.8532, 0.7124, 0.4958], ["N", 0.6965, 0.1024, 0.6299], ["O", 0.8198, 0.9821, 0.3204], ["Hf", 0.0073, 0.9454, 0.352], ["O", 0.7972, 0.3344, 0.4626], ["O", 0.0023, 0.3404, 0.3911], ["O", 0.8426, 0.8463, 0.7378], ["O", 0.3117, 0.2444, 0.8977], ["O", 0.1794, 0.1592, 0.6371], ["Ge", 0.5801, 0.4486, 0.0058], ["O", 0.6338, 0.154, 0.4], ["N", 0.2934, 0.8857, 0.1159], ["Ge", 0.7745, 0.6845, 0.155], ["O", 0.0755, 0.1692, 0.8972], ["Ge", 0.7427, 0.3591, 0.1803], ["O", 0.4794, 0.8057, 0.9586], ["O", 0.6056, 0.8847, 0.2109], ["O", 0.0937, 0.9139, 0.9658], ["O", 0.4267, 0.2561, 0.347], ["O", 0.8717, 0.5973, 0.0977], ["Ge", 0.5872, 0.0566, 0.726], ["Ge", 0.8962, 0.2327, 0.3722], ["Ge", 0.5705, 0.2725, 0.3457], ["Ge", 0.207, 0.9807, 0.0289], ["O", 0.9151, 0.1683, 0.0538], ["Ge", 0.4409, 0.2795, 0.8371], ["O", 0.9781, 0.3152, 0.6177], ["N", 0.3009, 0.9998, 0.9002], ["O", 0.9825, 0.7554, 0.6113], ["O", 0.075, 0.6048, 0.8864], ["O", 0.6248, 0.8854, 0.4327], ["O", 0.4933, 0.1585, 0.7729], ["Hf", 0.9381, 0.6822, 0.7885], ["Ge", 0.8461, 0.4961, 0.9845], ["O", 0.8431, 0.2663, 0.2376], ["O", 0.2761, 0.5647, 0.7449], ["Ge", 0.767, 0.9059, 0.8533], ["O", 0.4374, 0.3876, 0.74], ["O", 0.368, 0.4892, 0.2941]]}, "structure_after_r2scan": {"lattice_angstrom": [[12.192, -0.104, 0.019], [-0.104, 11.465, -0.061], [0.019, -0.061, 11.834]], "sites_fractional": [["N", 0.8951, 0.9802, 0.9141], ["O", 0.0958, 0.4961, 0.2187], ["N", 0.2477, 0.9967, 0.8129], ["O", 0.9306, 0.7613, 0.9505], ["O", 0.0758, 0.2795, 0.1582], ["O", 0.9886, 0.1298, 0.3002], ["O", 0.5286, 0.3233, 0.9578], ["Hf", 0.0875, 0.657, 0.2979], ["O", 0.194, 0.4494, 0.0125], ["O", 0.1544, 0.3839, 0.7818], ["O", 0.4631, 0.736, 0.7329], ["N", 0.5087, 0.6692, 0.3223], ["O", 0.4521, 0.5606, 0.5482], ["O", 0.3107, 0.8617, 0.6384], ["Ge", 0.9382, 0.1306, 0.9086], ["O", 0.2315, 0.7311, 0.3151], ["Hf", 0.3724, 0.8767, 0.8095], ["Ge", 0.9721, 0.893, 0.0161], ["O", 0.9655, 0.7824, 0.3342], ["O", 0.0397, 0.9464, 0.5255], ["O", 0.6293, 0.5716, 0.7055], ["Hf", 0.178, 0.9618, 0.6715], ["Hf", 0.9874, 0.5107, 0.5476], ["Ge", 0.5879, 0.7194, 0.9483], ["Hf", 0.7175, 0.0306, 0.4731], ["O", 0.611, 0.2759, 0.2055], ["Ge", 0.3497, 0.7748, 0.0363], ["O", 0.84, 0.5468, 0.6195], ["O", 0.3179, 0.2897, 0.1361], ["Ge", 0.5205, 0.8322, 0.3412], ["Ge", 0.7522, 0.4743, 0.4075], ["Ge", 0.1706, 0.5336, 0.7867], ["O", 0.5051, 0.947, 0.6935], ["O", 0.2131, 0.318, 0.3513], ["O", 0.9731, 0.4466, 0.0206], ["O", 0.0524, 0.8418, 0.7201], ["Ge", 0.9486, 0.8559, 0.6108], ["O", 0.6837, 0.6045, 0.4626], ["N", 0.7274, 0.4131, 0.0331], ["O", 0.0969, 0.5595, 0.4353], ["Hf", 0.0708, 0.2506, 0.7275], ["O", 0.1582, 0.1048, 0.0917], ["Ge", 0.3346, 0.3346, 0.2737], ["N", 0.8416, 0.5588, 0.8481], ["O", 0.8813, 0.5587, 0.4065], ["Ge", 0.5392, 0.5671, 0.4369], ["O", 0.7336, 0.3576, 0.7232], ["O", 0.0881, 0.6767, 0.1222], ["O", 0.5237, 0.4778, 0.1388], ["Hf", 0.2092, 0.279, 0.0117], ["Ge", 0.4552, 0.8166, 0.5957], ["Ge", 0.0878, 0.5433, 0.049], ["Ge", 0.7533, 0.5106, 0.7313], ["O", 0.5913, 0.4162, 0.4111], ["O", 0.7039, 0.773, 0.8827], ["O", 0.1567, 0.9549, 0.3195], ["O", 0.784, 0.8605, 0.0984], ["Hf", 0.4647, 0.5544, 0.7167], ["O", 0.8623, 0.141, 0.4791], ["O", 0.6807, 0.0038, 0.842], ["Ge", 0.7247, 0.9067, 0.2293], ["Ge", 0.0954, 0.362, 0.2836], ["O", 0.5435, 0.5726, 0.9116], ["O", 0.7375, 0.4835, 0.2608], ["O", 0.0647, 0.5811, 0.6907], ["O", 0.3938, 0.9022, 0.3517], ["Ge", 0.2703, 0.8718, 0.2778], ["Ge", 0.0181, 0.1307, 0.1484], ["O", 0.6308, 0.6758, 0.0847], ["O", 0.7505, 0.7525, 0.2781], ["O", 0.2887, 0.7584, 0.9067], ["O", 0.905, 0.188, 0.7723], ["O", 0.9828, 0.9671, 0.1531], ["Hf", 0.8132, 0.2467, 0.6344], ["O", 0.3668, 0.6467, 0.1093], ["Ge", 0.4447, 0.5798, 0.2103], ["O", 0.8329, 0.8887, 0.5115], ["Hf", 0.8268, 0.723, 0.436], ["N", 0.7015, 0.1053, 0.6308], ["O", 0.8048, 0.995, 0.3131], ["Hf", 0.0007, 0.9562, 0.3577], ["O", 0.7927, 0.3413, 0.4668], ["O", 0.9949, 0.3485, 0.3902], ["O", 0.8465, 0.8225, 0.7279], ["O", 0.3167, 0.2599, 0.8929], ["O", 0.1403, 0.1292, 0.6432], ["Ge", 0.5811, 0.4536, 0.0058], ["O", 0.6281, 0.1543, 0.4057], ["N", 0.2972, 0.8896, 0.1273], ["Ge", 0.7624, 0.7086, 0.1319], ["O", 0.0753, 0.1894, 0.8945], ["Ge", 0.7315, 0.3561, 0.1771], ["O", 0.4826, 0.8195, 0.9686], ["O", 0.5822, 0.899, 0.2169], ["O", 0.1073, 0.8992, 0.9722], ["O", 0.4243, 0.2473, 0.3493], ["O", 0.8594, 0.6099, 0.1035], ["Ge", 0.6, 0.0595, 0.7315], ["Ge", 0.8912, 0.2408, 0.3691], ["Ge", 0.5639, 0.2697, 0.3452], ["Ge", 0.2172, 0.9776, 0.0292], ["O", 0.9145, 0.1714, 0.0502], ["Ge", 0.4488, 0.2784, 0.8417], ["O", 0.972, 0.3411, 0.6202], ["N", 0.3065, 0.0128, 0.9121], ["O", 0.9511, 0.7135, 0.5506], ["O", 0.0906, 0.6057, 0.8962], ["O", 0.6243, 0.8842, 0.434], ["O", 0.5044, 0.1475, 0.7975], ["Hf", 0.9655, 0.6866, 0.8046], ["Ge", 0.8456, 0.5039, 0.9892], ["O", 0.8314, 0.2667, 0.2372], ["O", 0.3015, 0.5693, 0.7547], ["Ge", 0.7823, 0.8997, 0.8446], ["O", 0.4596, 0.3836, 0.7403], ["O", 0.3728, 0.4825, 0.2987]]}, "run_times": ["r²SCAN and HSE06 on the channel's crystal in our DFT code (8 atoms): 28 s on 16 vCPUs (AMD EPYC).", "melt, quench and vibrations of the glass with PET-MAD, 6 runs (116 atoms): 2,108 to 3,482 s each on 4 vCPUs (AMD EPYC).", "r²SCAN relaxation of the glass in our DFT code, 6 runs (116 atoms): 373 to 1,327 s each on 16 vCPUs (AMD EPYC, Intel Xeon).", "levels of the glass in our DFT code, once with HSE06 and twice with dielectric-dependent PBE0, 6 runs (116 atoms): 605 to 1,160 s each on 16 vCPUs (AMD EPYC, Intel Xeon).", "melt and quench of the insulator on the channel with PET-MAD, 10 runs (253 atoms): 965 to 2,109 s each on 16 vCPUs (AMD EPYC).", "r²SCAN relaxation of the stack in our DFT code, 10 runs (253 atoms): 334 to 861 s each on 16 vCPUs (AMD EPYC, Intel Xeon)."]}